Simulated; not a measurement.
{"formula": "C4H20MnN2O10S2", "space_group": "P-1", "property": "refractive index and optical absorption", "method": {"name": "r²SCAN+U+rVV10 by independent particles, moved to HSE06's gap, without excitons, local fields, phonons or spin–orbit coupling", "program": "dft", "known_error": "We have no test on magnets, and in our tests on 54 other crystals with direct gaps over 1.2 eV, it missed the refractive index measured below the gap by 3% on average."}, "notes": ["In a magnet one shift for all transitions is crude, and those within an ion's own shell, which colour many such crystals, are missing. Local fields would lower the index and the absorption most for light polarised perpendicular to its chains.", "The onsets share the error of HSE06's gap. We have no test on such salts of divalent manganese, and in our tests on ten ionic halides without moments, to which it gave 4 to 6 eV, HSE06 was 1.1 to 2.6 eV narrower than the measured band gap.", "The remaining notes are on the crystal's structure and ground state.", "In our tests on oxides of divalent Mn or Ni, the gap in r²SCAN with a U was mostly too narrow, by up to 1.8 eV.", "r²SCAN+U+rVV10 can choose the wrong magnetic order, or give one to a crystal that really has none."], "values": {"refractive_index_at_long_wavelengths": 1.61, "electronic_permittivity": 2.58, "refractive_index_at_589_nm": 1.62, "refractive_index_at_589_nm_by_polarisation": {"at 37° from c": 1.59, "at 23° from b": 1.64, "at 6° from a": 1.64}, "birefringence_at_long_wavelengths": 0.052, "birefringence_at_589_nm": 0.055, "abbe_number": 61, "onset_of_direct_absorption_at_1_per_μm_eV": 6.17, "onset_above_band_gap_eV": 0.24, "onset_of_direct_absorption_at_10_per_μm_eV": 6.83, "direct_absorption_at_589_nm_per_μm": 0, "efficiency_of_an_ideal_solar_cell_0.5_μm_thick_by_direct_absorption_percent": 0.0}, "structure": {"cell": {"a": 5.413, "b": 6.613, "c": 9.799, "alpha": 106.69, "beta": 96.28, "gamma": 100.02}, "sites": [["N", "2i", 0.0968, 0.9025, 0.3734], ["H", "2i", 0.0165, 0.3871, 0.5798], ["H", "2i", 0.0588, 0.1279, 0.7097], ["H", "2i", 0.1019, 0.6489, 0.8029], ["H", "2i", 0.1693, 0.4544, 0.1652], ["H", "2i", 0.2149, 0.8146, 0.5558], ["H", "2i", 0.2006, 0.2166, 0.3611], ["H", "2i", 0.2403, 0.8447, 0.3199], ["H", "2i", 0.3465, 0.1773, 0.5213], ["H", "2i", 0.4383, 0.5222, 0.7478], ["H", "2i", 0.467, 0.7713, 0.7767], ["Mn", "1a", 0, 0, 0], ["C", "2i", 0.0407, 0.785, 0.4787], ["C", "2i", 0.17, 0.1403, 0.4445], ["O", "2i", 0.0509, 0.3188, 0.1551], ["O", "2i", 0.2376, 0.1131, 0.857], ["O", "2i", 0.3423, 0.9726, 0.129], ["O", "2i", 0.3565, 0.6299, 0.7213], ["O", "2i", 0.4217, 0.688, 0.2248], ["S", "2i", 0.4767, 0.7813, 0.1004]], "relaxed_in": "r²SCAN+U+rVV10 (U = 1.7 eV on Mn)", "starting_structure": "a measured one from the Crystallography Open Database"}, "ground_state": {"method": "r²SCAN+U+rVV10", "program": "dft", "energy_above_hull_meV_per_atom": 105, "magnetic_order": "antiferromagnetic"}, "notes_on_the_results": {"notes": ["Every transition is moved up by 1.14 eV, which makes the least direct gap 5.95 eV, as in HSE06. That is also its band gap, to within 0.02 eV.", "The transition across r²SCAN+U+rVV10's least direct gap is forbidden or nearly so: its Kane energy 2|p|²/m is under 0.01 eV. The first transition at that point whose mean Kane energy is 1 eV or more lies 1.15 eV higher.", "Some polarisation reaches 1 per μm at 6.07 eV, and at 6.43 eV all of them do, a spread of 0.36 eV. The first polarisation lies at 27° from c and the last at 39° from b, 47° apart. In between, the strongest absorption falls back to 1.2 per μm, at 6.31 eV.", "Up to 13 eV, the mean ε₂, smoothed, has peaks of 1.3 at 7.5 eV, 1.3 at 8.1 eV and 1.8 at 9.9 eV."]}, "run_times": {"this_property": ["HSE06 single point with band energies (78 atoms, 12 k-points, bands at 6 k-points, spin-polarised): 71 s on 32 vCPUs (AMD EPYC).", "r²SCAN+U+rVV10 single point with independent-particle optics, 2 runs (78 atoms, 72 k-points, spin-polarised): 1.7 min (1 k-point for the optics, 129 empty bands) and 89 min (181 empty bands) on 16 vCPUs (AMD EPYC).", "Together these used 25 vCPU-hours."]}}